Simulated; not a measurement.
{"formula": "Cs3Pb2Br4Cl3", "space_group": "Imm2", "property": "band gap", "method": {"name": "HSE06, without phonons or spin–orbit coupling, but for the values that name the coupling", "program": "dft", "known_error": "In our tests on ten halides of Tl or Pb, HSE06 without spin–orbit coupling missed the measured gap by 0.3 eV on average, either way."}, "notes": ["The change that spin–orbit coupling makes to the gap is from HSE06 made self-consistent with it.", "If this is a halide perovskite, its gap with the coupling is far too narrow: in our tests by 0.5 eV with germanium, and in static cubic cells by 1.1 to 2.1 with tin and 1.5 with lead.", "Coordinates of k are in the reciprocal axes of the conventional cell."], "structure": {"cell": {"a": 5.625, "b": 29.008, "c": 5.858}, "sites": [["Cs", "2a", 0, 0, 0], ["Cs", "4d", 0, 0.178, 0.0504], ["Pb", "4d", 0, 0.4016, 0.0464], ["Br", "4d", 0, 0.2997, 0.0457], ["Br", "4d", 0, 0.4089, 0.5471], ["Cl", "2b", 0, 0.5, 0.0589], ["Cl", "4d", 0, 0.0958, 0.554]], "relaxed_in": "r²SCAN+rVV10", "starting_structure": "a calculated one from the Alexandria database"}, "values": {"band_gap_eV": 2.74, "gap_type": "direct", "valence_top_at": "zone-boundary point k = (0.5, 0, 0.5)", "conduction_bottom_at": "zone-boundary point k = (0.5, 0, 0.5)", "least_direct_gap_eV": 2.74, "band_gap_with_spin_orbit_eV": 1.82, "least_direct_gap_with_spin_orbit_eV": 1.82}, "ground_state": {"method": "r²SCAN+rVV10", "program": "dft", "energy_above_hull_meV_per_atom": 26, "band_gap_eV": 2.42, "band_gap_with_spin_orbit_eV": 1.51, "magnetic_order": "none"}, "run_times": {"this_property": ["HSE06 single point with band energies, 2 runs (12 atoms): 18 s (25 k-points, bands at 2 k-points) and 19 s (9 k-points, bands at 3 k-points) on 16 vCPUs (Intel Xeon).", "HSE06+SOC single point with band energies (12 atoms, 9 k-points, bands at 3 k-points): 2.8 min on 16 vCPUs (Intel Xeon).", "Together these used 54 vCPU-minutes."]}}